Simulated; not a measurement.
{"formula": "La4Ag2N", "space_group": "C2/m", "property": "electric field gradients and quadrupole couplings", "method": {"name": "r²SCAN", "program": "dft", "known_error": "These runs use the DFT code's usual PAW data, as the ground state did."}, "notes": ["The gradients are for atoms at rest. Vzz is the tensor's principal value of largest size. A coupling is the size of eQVzz/h, for the isotope's tabulated quadrupole moment Q (Stone, IAEA, INDC(NDS)-0833, 2021). A site's number counts its element's sites in the structure's order.", "The gradients are those of the magnetic state, whose order, uneven filling of the orbitals or slight distortion can give a site a gradient or an asymmetry that the structure's symmetry forbids. Where it makes a site's atoms differ, the largest is given. An NQR line leaves out the hyperfine field of that order, which would split it."], "caution": "Some of these results are doubtful; see the notes after them.", "values": {"sites": {"La1": {"Vzz_1e21_V_per_m2": -12.2, "asymmetry": 0.16, "isotope": "139La", "quadrupole_coupling_size_MHz": 60.6, "highest_NQR_line_MHz": 13.0}, "La2": {"Vzz_1e21_V_per_m2": 17.2, "asymmetry": 0.09, "isotope": "139La", "quadrupole_coupling_size_MHz": 85.7, "highest_NQR_line_MHz": 18.3}, "Ag": {"Vzz_1e21_V_per_m2": -9.2, "asymmetry": 0.03}, "N": {"Vzz_1e21_V_per_m2": -0.91, "asymmetry": 0.17, "Vzz_axis": "towards a neighbouring La", "isotope": "14N", "quadrupole_coupling_size_MHz": 0.449, "highest_NQR_line_MHz": 0.357}}}, "structure": {"cell": {"a": 13.617, "b": 3.938, "c": 8.652, "beta": 125.29}, "sites": [["La", "4i", 0.0853, 0, 0.3485], ["La", "4i", 0.3548, 0, 0.9388], ["Ag", "4i", 0.375, 0, 0.33], ["N", "2a", 0, 0, 0]], "relaxed_in": "r²SCAN", "starting_structure": "a calculated one from the Alexandria database"}, "ground_state": {"method": "r²SCAN", "program": "dft", "energy_above_hull_meV_per_atom": 13, "magnetic_order": "ferromagnetic", "kind_of_order_is_decided_in_this_method": false}, "notes_on_the_results": {"notes": ["By Löwdin's projections in the DFT code, N's p orbital along the axis of Vzz holds 1.37 electrons, and the two across it 1.35 each on average. These counts move charge from anions to cations, so they compare only between sites with like neighbours, and to about 0.03 electron. In our tests an imbalance of under 0.2 electron followed the gradient poorly.", "At La1, La2 and Ag, a coarser mesh of k-points may change the gradient by up to a quarter, or by 0.04 × 10²¹ V/m² where it is small.", "The remaining notes are on the crystal's structure and ground state.", "The magnetic order is undecided, since a rougher run with opposed spins, which are slight within the atomic spheres, ended near or below parallel spins and wasn't followed up. DFT often gives a metal weak moments that the real one lacks, so this one's may not be real."]}, "run_times": {"this_property": ["r²SCAN single point with electric field gradients (7 atoms, 2,304 k-points, spin-polarised): 3.4 min on 16 vCPUs (Intel Xeon).", "r²SCAN single point with electric field gradients on a coarser k-mesh as a check (7 atoms, 1,080 k-points, spin-polarised): 3.3 min on 16 vCPUs (Intel Xeon).", "r²SCAN single point, 2 runs (7 atoms, 540 k-points, spin-polarised): 56 s to 1.7 min each on 16 vCPUs (AMD EPYC).", "Together these used 2.5 vCPU-hours."]}}